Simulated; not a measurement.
{"formula": "KSn2(PO4)3", "space_group": "R-3", "property": "lattice thermal conductivity", "of": {"temperature_K": 300}, "method": {"name": "the phonons' Boltzmann equation with three-phonon, four-phonon and isotope scattering, and wave-like tunnelling between branches, on forces from r²SCAN", "program": "The DFT code, phono3py 4.13 and FourPhonon 1.3, with our own scripts for the force constants", "known_error": "Our test against measurement left out runs that failed such a check."}, "notes": ["An element's sites are numbered in the order in which the structure lists them.", "Wavevectors q are in the reciprocal axes of the conventional cell.", "The values leave out spin–orbit coupling.", "The remaining notes are on the crystal's structure and ground state.", "The gap in r²SCAN is typically 20 to 30% too narrow, by our tests."], "caution": "Some of these results are doubtful; see the notes after them.", "structure": {"cell": {"a": 8.362, "c": 23.667}, "sites": [["K", "3a", 0, 0, 0], ["K", "3b", 0, 0, 0.5], ["Sn", "6c", 0, 0, 0.1478], ["Sn", "6c", 0, 0, 0.3462], ["P", "18f", 0.0002, 0.29, 0.2505], ["O", "18f", 0.0261, 0.2134, 0.1947], ["O", "18f", 0.032, 0.8298, 0.0926], ["O", "18f", 0.0762, 0.8582, 0.3995], ["O", "18f", 0.085, 0.8556, 0.7025]], "relaxed_in": "r²SCAN", "starting_structure": "a measured one from the Crystallography Open Database"}, "values": {"conductivity_W_per_m_K": null}, "ground_state": {"method": "r²SCAN", "program": "dft", "energy_above_hull_meV_per_atom": 0, "magnetic_order": "none"}, "notes_on_the_results": {"notes": ["The conductivity isn't settled, since the mesh of phonons is too coarse for it.", "The solution itself came to 1.66 W/(m K), as a mean over directions. That and the figures below may be far off, and count as no values. The force constants were fitted to the forces in 48 randomly displaced supercells, with Born charges found by perturbation theory with r²SCAN.", "By direction, the solution came to 1.70 W/(m K) in the plane of a and b, and 1.59 along c. These values by direction aren't settled, since the mesh of phonons is too coarse for them.", "The heat capacity is 2.07 MJ/(m³ K). In displacements as large as classical thermal motion's, the cubic forces are 13% of the harmonic ones. The strongest bonds set that figure, which says little of a loosely held atom. Over all the modes, most of which carry little heat, the phonons' widths are on average 3.5% of their frequencies. Four-phonon collisions make 29% of the scattering of those that carry the heat.", "Half of the heat is carried by phonons below 43 cm⁻¹, and nine tenths below 185, in a spectrum that reaches 1229 and whose widest gap runs from 654 to 1012. Half is carried by free paths of over 30 nm, in modes that hold 0.30% of the heat capacity. Half is carried by phonons that are faster than 3.2 km/s, and half by those that live longer than 7.8 ps. These medians follow whichever modes still carry the heat, so more scattering can raise them.", "By frequency, in steps of 50 cm⁻¹ from zero, the shares of the heat are 60, 19, 9, 4, 3, 1 and 2%, with 3% above 350. By branch, counted from the lowest at each wavevector, the first 6 carry 26, 22, 16, 3, 2 and 2%, and the other 102 together 28%.", "These are the 8 modes with the largest shares of the heat on this mesh of 225 wavevectors, each with its number of equivalent wavevectors, its frequency, speed and lifetime, and their joint share: branch 1 at q = (1/5, 0, 0), ×6, 32 cm⁻¹, 3.4 km/s, 20 ps, 9.2%; branch 3 at q = (1/5, 0, 0), ×6, 46 cm⁻¹, 4.6 km/s, 7.9 ps, 6.9%; branch 2 at q = (0, 1/5, 1/3), ×6, 34 cm⁻¹, 3.2 km/s, 17 ps, 6.1%; branch 2 at q = (1/5, 0, 0), ×6, 36 cm⁻¹, 3.8 km/s, 10 ps, 5.9%; branch 1 at q = (1/5, 0, 1/3), ×6, 35 cm⁻¹, 3.5 km/s, 13 ps, 5.3%; branch 2 at q = (1/5, 0, 1/3), ×6, 38 cm⁻¹, 3.3 km/s, 14 ps, 5.2%; branch 3 at q = (0, 0, 1/3), ×2, 30 cm⁻¹, 6.2 km/s, 22 ps, 5.2%; branch 1 at q = (0, 1/5, 1/3), ×6, 33 cm⁻¹, 3.1 km/s, 10 ps, 3.5%. The modes nearest Γ also stand for the longer waves that the mesh misses, so their shares, and those of the lowest frequencies, depend on the mesh. The four-phonon rates are sampled at random, so the lifetime and share of a mode that is scattered mostly that way can be far off.", "It would be 35% higher without four-phonon scattering, the same with one isotope of each element, and the same by relaxation times. Tunnelling between modes gives 30% of it, or 0.50 W/(m K), which is left out of the shares of the heat above. Our own correction for the longest sound waves, which phono3py's mesh samples poorly, gives 13% of the conductivity. In grains of 100 nm, whose walls scatter every phonon, it is 1.38 W/(m K), or 83% as much. That includes 0.50 W/(m K) of tunnelling, which was calculated again with the walls' scattering added to the modes' widths. Of the heat in those grains, tunnelling aside, half is carried below 54 cm⁻¹ and nine tenths below 229, and the lowest three branches carry 54%. Tunnelling isn't calculated again for the mean values without four-phonon scattering and with one isotope of each element, but is held at 0.50 W/(m K).", "By the fitted force constants, the lowest optical mode at Γ is 60 cm⁻¹, moving the atoms mostly perpendicular to c, with 92% of its kinetic energy on K (87% on K2); and the lowest mode of the waves that double the cell, at q = (0, 0, 3/2), is 42 cm⁻¹, moving the atoms mostly perpendicular to c, with 70% of its kinetic energy on K (70% on K2) and 23% on O. A mode can be low because its atoms are heavy, so these shares needn't show which atom is held most loosely.", "A separate calculation of its harmonic spectrum, by frozen waves, found no imaginary mode at its own wavevectors."]}, "run_times": {"this_property": ["Drawing of randomly displaced supercells: 4 s on 4 vCPUs (Intel Xeon).", "r²SCAN single point, 52 runs: from 6 s (108 atoms, 2 k-points) to 51 s (180 atoms, 4 k-points) on 16 vCPUs (AMD EPYC), summing to 17 min.", "r²SCAN DFPT permittivity and Born charges with their ground state (36 atoms, 25 k-points, further k-points of its own for the field's response): 24 s on 16 vCPUs (AMD EPYC).", "phono3py and FourPhonon, phonon Boltzmann transport with three-phonon scattering and randomly sampled four-phonon processes, after a fit of force constants to given forces (36 atoms, 225 three-phonon q-points): 13 min on 16 vCPUs (AMD EPYC).", "Together these used 8.3 vCPU-hours."]}}